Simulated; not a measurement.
{"material": "amorphous SiO₂/largely crystalline HfO₂ with an oxide layer of 50% Al and 50% Ba", "family": "dipole layers between amorphous silica and largely crystalline hafnia", "design": {"dopant": "Ba", "codopant": "Al", "share": 50}, "added_cations_1e14_per_cm2": {"Al": 3.63, "Ba": 3.63}, "method": "Learned potentials made this structure. NEP89 quenched the two films, and PET-MAD relaxed them, and then, with every mass set to 25 u, melted the middle of the stack at 5000 K, held it at 3200 K for 4.5 ps, cooled it to 1400 K in 9 ps and then to 100 K, and relaxed it. r²SCAN at 500 eV (PAW, Γ point, dipole correction) then relaxed it for up to 12 steps, towards 0.12 eV/Å. Atoms tagged 0 stayed where the potentials put them, and those tagged 2 moved as one body. The undoped stacks' and crystalline oxides' values were calculated beforehand in the DFT code, with the same PAW files. A threshold shift is the vacuum step of a blank, which is the same stack with a layer of HfO₂, less this stack's.", "check_against_measurements": "This method missed its check: for six elements, differences between mean shifts were 0.32 V off, where 0.25 was allowed and predicting no change gives 0.44. That supports a large change's direction, and not its size. The other quantities are unchecked. Measured with Al alone, in other stacks: +40 mV for each 10¹⁴/cm² (Suarez-Segovia et al., IEEE Electron Device Letters), and +0.12 V for 0.56 nm of its oxide (Zheng et al., IEEE Transactions on Electron Devices, 2022). No measured shift was compared for Ba.", "limits": "There is no silicon channel, gate metal or fixed charge, and the layer was put at the interface by hand. The potentials have no explicit long-range electrostatics. PET-MAD's energies favour large dipoles more than r²SCAN's do, so it probably exaggerates differences between layers. The slab's free faces can set its gap. The melt's height is fixed by an assumed volume for each oxide, which the added thickness mostly repeats.", "note": "This is one small glass. Its step scatters from glass to glass by 0.6 to 1.2 V, depending on the layer, so only the mean of many is a prediction. A state's shares are as the DFT code divides it among the atoms, and another division would give other shares.", "zero_of_the_shifts": "The blank only adds HfO₂ to HfO₂, which should shift nothing, yet its vacuum step lies 0.26 ± 0.05 V from that of the stack with no layer, for an unknown cause. So the zero of these shifts is unsure by about that much, and those from the blank were mostly more negative than the measured ones.", "threshold_shift_of_all_cells_V": {"mean": -0.695, "standard_error": 0.081, "cells": 128, "mean_from_the_stack_with_no_layer": -0.43}, "r2SCAN": {"vacuum_step_hafnia_less_silica_eV": -0.204, "slab_gap_eV": 4.271, "highest_filled_state_shares": {"O": 0.95, "Si": 0.0, "Hf": 0.04, "Al": 0.0, "Ba": 0.0}, "lowest_empty_state_shares": {"O": 0.43, "Si": 0.01, "Hf": 0.54, "Al": 0.01, "Ba": 0.03}, "threshold_shift_V": -1.74, "largest_force_left_eV_per_angstrom": 0.088, "dopants": {"Al": {"effective_coordination_number": 4.05, "oxygen_bond_angstrom": 1.785, "share_of_its_oxygens_on_Si": 0.38, "share_of_its_oxygens_on_Hf": 0.54}, "Ba": {"effective_coordination_number": 5.56, "oxygen_bond_angstrom": 2.721, "share_of_its_oxygens_on_Si": 0.55, "share_of_its_oxygens_on_Hf": 0.5}}, "Si_O_Si_bridges": 43, "oxygens_on_one_Si": 10, "O_O_bonds": 0}, "structure_from_the_learned_potentials": {"cell_angstrom": [10.5, 10.5, 29.0], "elements": "O O O O O Si Si O Si Si Si Si O O O O O O Si O O O Si O Si Si O Si Si O O O O O O Si O O O O Si O O O O Si Si Si O O O Si Si Si O O O O O O O Si O O O Si O O Si Si O O Hf Hf O Hf Hf O Hf O O O O O Hf O O O O Hf O O Hf Hf Hf Hf Hf O Hf O O Hf Hf O O O O O O O O Hf O O Hf O Hf O O O O O Hf O O Hf O O O O O Hf O O O O Hf O Hf O O O Hf O Al Al O Ba O Ba O O O Ba O O Al O O Al O Ba", "tags": "111000101010110100111100010011000101110011101011010100111101110001110000212121122211121111122121111122212111222222222221211111122122211121121222111111111111111111", "positions_angstrom": [[7.126, 0.821, 9.533], [1.185, 7.863, 9.688], [7.768, 8.869, 14.391], [3.056, 2.138, 5.262], [9.836, 2.84, 7.554], [6.588, 8.017, 8.511], [8.021, 7.433, 13.713], [6.633, 6.939, 7.307], [2.707, 8.23, 9.28], [5.746, 5.693, 6.819], [5.333, 3.998, 11.225], [9.728, 3.36, 6.0], [5.81, 9.844, 11.382], [7.766, 3.344, 14.081], [7.892, 8.933, 8.356], [1.449, 0.453, 11.814], [4.562, 0.267, 6.429], [6.863, 2.815, 7.494], [6.419, 6.83, 11.436], [1.966, 3.015, 11.463], [5.458, 3.174, 12.61], [6.358, 7.306, 9.908], [1.737, 2.535, 6.095], [1.404, 1.349, 7.171], [3.181, 6.99, 6.674], [0.524, 6.377, 9.982], [0.522, 5.616, 8.504], [4.098, 9.515, 7.296], [7.128, 0.266, 11.133], [3.595, 9.608, 12.865], [2.936, 9.624, 8.447], [5.341, 8.984, 8.185], [10.031, 4.957, 6.125], [8.572, 9.989, 10.749], [1.696, 6.51, 6.273], [0.83, 1.873, 11.337], [3.611, 8.422, 10.57], [1.282, 6.704, 14.985], [3.284, 7.019, 8.309], [5.412, 4.876, 8.18], [2.044, 10.172, 13.153], [0.393, 1.8, 9.711], [6.462, 5.192, 11.342], [1.871, 3.975, 6.864], [3.91, 4.641, 10.948], [6.883, 3.196, 5.9], [0.38, 7.842, 14.324], [2.491, 4.54, 11.785], [3.531, 8.483, 6.173], [2.81, 4.756, 13.324], [0.426, 2.668, 5.139], [4.534, 8.899, 11.778], [5.512, 3.273, 8.294], [0.095, 1.511, 8.127], [9.535, 6.214, 10.456], [7.69, 7.467, 12.128], [1.526, 5.598, 11.019], [9.606, 7.029, 13.743], [6.562, 4.777, 5.77], [5.755, 1.621, 14.723], [7.23, 1.368, 12.312], [8.363, 10.275, 9.111], [9.449, 0.382, 8.029], [4.343, 6.039, 6.094], [8.344, 2.953, 5.292], [6.537, 2.292, 13.532], [5.723, 3.073, 9.908], [5.14, 7.443, 12.292], [0.892, 5.282, 6.965], [4.426, 1.811, 6.052], [4.299, 2.592, 7.476], [5.72, 2.302, 5.204], [7.434, 1.777, 23.43], [0.447, 2.878, 19.751], [2.181, 0.634, 23.85], [0.523, 7.974, 19.784], [3.933, 1.784, 23.43], [3.949, 6.575, 17.954], [9.275, 0.463, 18.589], [2.178, 5.888, 23.858], [0.43, 3.037, 21.851], [9.181, 8.327, 23.799], [5.779, 9.26, 20.082], [2.074, 0.578, 14.429], [3.978, 2.61, 19.739], [5.685, 0.634, 23.853], [0.476, 1.454, 18.188], [8.913, 5.159, 16.313], [2.14, 9.401, 20.215], [7.394, 2.81, 19.725], [9.296, 4.234, 20.184], [0.428, 5.563, 22.043], [3.928, 7.038, 23.428], [2.156, 0.216, 18.596], [9.181, 9.695, 22.321], [5.55, 5.212, 18.292], [7.461, 8.039, 19.788], [5.63, 4.151, 20.197], [9.168, 5.513, 18.52], [8.982, 9.515, 20.068], [9.178, 5.886, 23.861], [0.43, 1.78, 23.431], [5.682, 9.698, 22.325], [3.505, 1.506, 17.92], [5.68, 5.89, 23.857], [2.186, 6.891, 19.75], [7.781, 1.663, 18.075], [2.111, 4.185, 20.141], [7.433, 0.312, 22.033], [5.68, 3.076, 23.805], [9.182, 3.072, 23.813], [2.18, 9.701, 22.321], [2.177, 8.329, 23.794], [0.43, 8.289, 21.841], [7.431, 7.034, 23.43], [0.43, 0.316, 22.035], [9.18, 4.444, 22.338], [7.44, 3.035, 21.852], [5.677, 8.33, 23.8], [5.866, 6.821, 19.525], [3.931, 8.29, 21.842], [0.368, 4.318, 18.109], [2.325, 5.313, 18.397], [3.926, 4.038, 18.313], [2.17, 1.592, 20.109], [0.413, 5.042, 15.84], [9.289, 6.877, 20.097], [7.435, 8.284, 21.843], [3.93, 5.562, 22.045], [5.701, 1.662, 19.672], [3.934, 0.316, 22.037], [5.681, 4.45, 22.335], [2.182, 3.075, 23.805], [8.56, 9.833, 16.973], [7.445, 4.449, 18.449], [8.19, 7.452, 17.922], [0.429, 7.036, 23.427], [1.161, 8.786, 13.289], [4.046, 8.067, 19.539], [9.179, 0.629, 23.851], [9.231, 1.749, 20.155], [7.433, 5.562, 22.044], [2.178, 4.448, 22.334], [3.932, 3.037, 21.848], [9.51, 2.49, 13.882], [7.418, 4.854, 15.382], [0.162, 3.545, 14.666], [3.978, 6.404, 14.916], [7.134, 6.244, 14.347], [8.766, 3.983, 10.15], [0.214, 6.844, 17.765], [5.898, 4.871, 16.284], [2.291, 4.798, 16.422], [5.73, 0.377, 17.218], [10.004, 2.399, 12.13], [0.34, 9.345, 18.246], [9.67, 8.307, 17.207], [9.181, 0.968, 14.561], [10.238, 8.764, 15.53], [8.852, 9.962, 15.217], [3.65, 9.331, 18.105], [3.198, 2.634, 15.064]]}, "structure_after_r2SCAN": {"cell_angstrom": [10.5, 10.5, 29.0], "elements": "O O O O O Si Si O Si Si Si Si O O O O O O Si O O O Si O Si Si O Si Si O O O O O O Si O O O O Si O O O O Si Si Si O O O Si Si Si O O O O O O O Si O O O Si O O Si Si O O Hf Hf O Hf Hf O Hf O O O O O Hf O O O O Hf O O Hf Hf Hf Hf Hf O Hf O O Hf Hf O O O O O O O O Hf O O Hf O Hf O O O O O Hf O O Hf O O O O O Hf O O O O Hf O Hf O O O Hf O Al Al O Ba O Ba O O O Ba O O Al O O Al O Ba", "tags": "111000101010110100111100010011000101110011101011010100111101110001110000212121122211121111122121111122212111222222222221211111122122211121121222111111111111111111", "positions_angstrom": [[7.126, 0.8, 9.477], [1.173, 7.865, 9.667], [7.912, 8.804, 14.155], [3.056, 2.138, 5.262], [9.836, 2.84, 7.554], [6.588, 8.017, 8.511], [8.192, 7.394, 13.436], [6.633, 6.939, 7.307], [2.7, 8.228, 9.28], [5.746, 5.693, 6.819], [5.367, 3.99, 11.195], [9.728, 3.36, 6.0], [5.86, 9.812, 11.304], [7.924, 3.289, 13.918], [7.892, 8.933, 8.356], [1.63, 0.486, 11.704], [4.562, 0.267, 6.429], [6.863, 2.815, 7.494], [6.439, 6.804, 11.369], [2.001, 3.056, 11.34], [5.529, 3.177, 12.581], [6.262, 7.252, 9.848], [1.737, 2.535, 6.095], [1.404, 1.349, 7.171], [3.181, 6.99, 6.674], [0.541, 6.366, 9.984], [0.522, 5.616, 8.504], [4.098, 9.515, 7.296], [7.159, 0.25, 11.069], [3.724, 9.652, 12.839], [2.936, 9.624, 8.447], [5.341, 8.984, 8.185], [10.031, 4.957, 6.125], [8.614, 10.005, 10.707], [1.696, 6.51, 6.273], [0.923, 1.869, 11.268], [3.607, 8.409, 10.574], [1.46, 6.622, 14.612], [3.284, 7.019, 8.309], [5.412, 4.876, 8.18], [2.142, 10.157, 13.044], [0.433, 1.788, 9.676], [6.504, 5.173, 11.305], [1.871, 3.975, 6.864], [3.962, 4.646, 10.872], [6.883, 3.196, 5.9], [0.548, 7.757, 13.98], [2.554, 4.549, 11.727], [3.531, 8.483, 6.173], [2.928, 4.684, 13.254], [0.426, 2.668, 5.139], [4.59, 8.884, 11.736], [5.512, 3.273, 8.294], [0.095, 1.511, 8.127], [9.563, 6.139, 10.461], [7.744, 7.517, 11.889], [1.594, 5.647, 11.01], [9.77, 7.009, 13.345], [6.562, 4.777, 5.77], [5.91, 1.55, 14.61], [7.289, 1.385, 12.19], [8.374, 10.272, 9.084], [9.449, 0.382, 8.029], [4.343, 6.039, 6.094], [8.344, 2.953, 5.292], [6.649, 2.277, 13.436], [5.74, 3.042, 9.895], [5.195, 7.431, 12.259], [0.892, 5.282, 6.965], [4.426, 1.811, 6.052], [4.299, 2.592, 7.476], [5.72, 2.302, 5.204], [7.744, 1.541, 23.066], [0.747, 2.664, 19.394], [2.491, 0.398, 23.486], [0.798, 7.783, 19.43], [4.243, 1.548, 23.066], [4.244, 6.39, 17.658], [9.589, 0.27, 18.257], [2.488, 5.651, 23.494], [0.74, 2.801, 21.487], [9.491, 8.091, 23.435], [6.074, 9.069, 19.698], [2.064, 0.485, 14.367], [4.273, 2.398, 19.372], [5.995, 0.397, 23.489], [0.776, 1.271, 17.822], [9.179, 5.064, 15.978], [2.45, 9.182, 19.838], [7.707, 2.602, 19.362], [9.586, 3.998, 19.816], [0.738, 5.326, 21.679], [4.238, 6.801, 23.064], [2.447, 0.011, 18.223], [9.491, 9.459, 21.957], [5.841, 5.026, 18.002], [7.745, 7.847, 19.434], [5.923, 3.922, 19.835], [9.45, 5.308, 18.183], [9.316, 9.282, 19.721], [9.488, 5.649, 23.496], [0.74, 1.544, 23.067], [5.992, 9.462, 21.961], [3.792, 1.303, 17.546], [5.99, 5.653, 23.493], [2.449, 6.68, 19.418], [8.124, 1.497, 17.723], [2.428, 3.942, 19.791], [7.743, 0.076, 21.668], [5.99, 2.839, 23.441], [9.491, 2.836, 23.449], [2.49, 9.465, 21.957], [2.487, 8.092, 23.43], [0.74, 8.052, 21.477], [7.741, 6.798, 23.066], [0.74, 0.079, 21.671], [9.49, 4.208, 21.974], [7.75, 2.799, 21.488], [5.987, 8.094, 23.436], [6.161, 6.614, 19.236], [4.241, 8.053, 21.477], [0.672, 4.143, 17.773], [2.624, 5.118, 18.102], [4.218, 3.835, 17.936], [2.476, 1.36, 19.742], [0.691, 4.969, 15.544], [9.589, 6.657, 19.743], [7.745, 8.048, 21.479], [4.24, 5.325, 21.68], [6.002, 1.46, 19.287], [4.244, 0.079, 21.673], [5.99, 4.213, 21.971], [2.492, 2.839, 23.441], [8.763, 9.609, 16.732], [7.735, 4.245, 18.089], [8.451, 7.227, 17.584], [0.739, 6.8, 23.063], [1.298, 8.751, 12.977], [4.326, 7.877, 19.205], [9.489, 0.392, 23.487], [9.548, 1.517, 19.824], [7.742, 5.325, 21.68], [2.488, 4.212, 21.97], [4.242, 2.801, 21.484], [9.65, 2.399, 13.782], [7.659, 4.799, 15.11], [0.384, 3.416, 14.454], [4.201, 6.371, 14.796], [7.361, 6.163, 14.051], [8.788, 3.903, 10.184], [0.475, 6.654, 17.373], [6.144, 4.81, 15.985], [2.571, 4.754, 16.111], [6.046, 0.157, 16.947], [10.069, 2.318, 12.036], [0.626, 9.148, 17.875], [9.911, 8.107, 16.886], [9.279, 0.885, 14.429], [10.409, 8.633, 15.213], [9.031, 9.836, 14.996], [3.928, 9.108, 17.735], [3.39, 2.495, 14.987]]}, "run_times": ["melt and quench of 2 cells with the learned potential PET-MAD, 64 runs (162 atoms): 2,515 to 5,271 s each on 4 vCPUs (AMD EPYC, Intel Xeon).", "r²SCAN relaxation, 128 runs (162 atoms): 84 to 915 s each on 16 vCPUs (AMD EPYC, Intel Xeon).", "HSE06 single point, 4 runs (162 atoms): 379 to 1,149 s each on 16 vCPUs (AMD EPYC, Intel Xeon)."]}